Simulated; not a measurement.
{"formula": "AsCl5", "space_group": "Pmmn", "property": "effective masses", "method": {"name": "r²SCAN+rVV10 without spin–orbit coupling or phonons, as the bare bands' conductivity masses, averaged over each edge's carriers at 300 K", "program": "The DFT code and BoltzTraP2 26.3.1"}, "notes": ["A carrier's mass is the harmonic mean over directions.", "The distance to the next band is the least at one k-point, among the states within 0.1 eV of the edge.", "Coordinates of k are in the reciprocal axes of the conventional cell.", "The remaining notes are on the crystal's structure and ground state.", "A real form can lie above another if it is made at high pressure or temperature. DFT can also misrank two forms, as r²SCAN puts rutile above anatase, and hcp Co above bcc."], "caution": "Some of these results are doubtful; see the notes after them.", "values": {"electron_mass_mₑ": 0.86, "electron_masses_by_direction_mₑ": {"along b": 0.58, "along a": 0.7, "along c": 3.0}, "electron_density_of_states_mass_mₑ": 1.0, "effective_density_of_conduction_states_at_300_K_per_cm3": 2.7e+19, "conduction_bottom_at": "zone-boundary point k = (0, 0, 0.5)", "distance_to_the_next_conduction_band_eV": 0.15, "hole_mass_mₑ": 4.2, "hole_masses_by_direction_mₑ": {"along b": 2.0, "along a": 8.8, "along c": 9.5}, "hole_density_of_states_mass_mₑ": 6.7, "effective_density_of_valence_states_at_300_K_per_cm3": 4.3e+20, "valence_top_at": "zone-boundary point k = (0, 0, 0.5)", "distance_to_the_next_valence_band_eV": 0.0}, "structure": {"origin_choice": 2, "cell": {"a": 7.006, "b": 7.59, "c": 6.176}, "sites": [["As", "2a", 0.25, 0.25, 0.167], ["Cl", "2a", 0.25, 0.25, 0.8197], ["Cl", "4e", 0.25, 0.5452, 0.1657], ["Cl", "4f", 0.5122, 0.25, 0.3486]], "relaxed_in": "r²SCAN+rVV10", "starting_structure": "a measured one from the Crystallography Open Database"}, "ground_state": {"method": "r²SCAN+rVV10", "program": "dft", "energy_above_hull_meV_per_atom": 20, "magnetic_order": "none"}, "notes_on_the_results": {"notes": ["The remaining notes are on the crystal's structure and ground state.", "Another structure of this formula, one built by analogy with a form of PCl₅, in space group P4/n, made of separate AsCl₄ and AsCl₆ groups, lies 6 meV per atom below the crystal.", "In our tests on crystals of molecules, so narrow a gap in r²SCAN+rVV10 was typically 25 to 40% narrower than HSE06's, which may itself be too narrow."], "on_the_method": {"known_error": "We have no test on crystals of molecules or on bands as narrow as its holes', whose masses depend strongly on the functional, and whose real carriers often hop as small polarons."}}, "run_times": {"this_property": ["r²SCAN+rVV10 single point with band energies, 5 runs (12 atoms, 36 k-points): from 6 s (bands at 39 k-points) to 13 s (bands at 320 k-points) on 16 vCPUs (AMD EPYC), summing to 54 s.", "BoltzTraP2, band interpolation and Boltzmann transport (12 atoms, 6 bands, 481 irreducible k-points): 4 s on 4 vCPUs (AMD EPYC).", "Together these used 15 vCPU-minutes."]}}